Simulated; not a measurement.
{"step": "CH2CH* → C2H2* + H*", "face": "ScSi(010)", "about": "Part of a network of reactions for the thermal atomic layer deposition of ScSi on itself. The slab was cut from the crystal at rev-vdW-DF2's lattice (a = 3.975, b = 9.870, c = 3.658 Å), and is 7.6 Å thick, with its lowest 50% of atoms held and Sc and Si outermost. In rev-vdW-DF2 it had the lowest surface energy of 26 endings of 9 low-index faces that aren't polar, each in its smallest cell, at chemical potentials midway between those of the film's equilibria with its two neighbouring solids. In rev-vdW-DF2's tests of this slab with Cl, CO and an adatom, a finer k-mesh than the energies' moved an energy of adsorption by up to 0.01 eV (0.6%), a wider cell (where the site was the same) by 0.007 eV (0.3%), and more held layers by 0.02 eV (1.1%), where the percentages are of those energies' mean size. Its low work function can bring the program's warning of density in the vacuum, but 7.5 Å more vacuum moved the energies of HN(CH₃)₂, CH₃ and Br by at most 0.001 eV (0.1% of their binding).", "method": "Plane-wave PAW DFT in our DFT code. rev-vdW-DF2 made the structures and vibrations, from starts that learned potentials proposed, and r²SCAN+rVV10, optB88-vdW and RPBE are single points on those structures. optB88-vdW is close kin to rev-vdW-DF2, so their agreement shows little, and RPBE has no dispersion, so it binds large fragments too weakly. A star marks what is adsorbed. Each fragment is alone in its cell on a clean face, where a film that grows is crowded and rough. Energies are electronic, with no zero-point energy unless they say so. The slab is Sc32Si32, with its lowest 32 atoms held, in a cell of 1.16 nm² by 25 Å, with a dipole correction. Its k-mesh is 2×2 shifted for structures and 3×3 for energies, which are extrapolated from a Gaussian smearing of 0.2 eV. Each energy had a search for lower electronic states. rev-vdW-DF2's also tested for a magnet, and the other methods have spin only where it found one. Wavenumbers are with the slab held still, so by the reduced mass the stretch of a bond to one of its atoms is too low, by up to about half where that atom is much the lighter. Reactants and products are each at their lowest found, and apart, from runs that aren't among those timed here. Atoms count as bonded within 1.22 times the sum of their covalent radii plus 0.1 Å, and hollows of different stacking aren't told apart.", "search": "The learned potential PET-MAD began 18 scans and 40 guesses with the bonds half made, and refined the lowest, which it also tried at 24 other places. Another learned potential climbed from 32 copies of the lowest tops. DFT tried 4 of the lowest paths, and a lower one may exist. Moves between sites and conformers are taken to be faster than the step. One calculator jumped between all these structures, which is the likely cause of any warning on its trajectory's energy.", "known_errors": ["Against 15 barriers of small molecules on Ru, Rh, Ir and NiAl, derived from measurements (three are those of functionals that match molecular beams, one of them RPBE), the mean absolute error was 0.41 eV (46% of the mean size) in rev-vdW-DF2, 0.50 (55%) in r²SCAN+rVV10, 0.35 (39%) in optB88-vdW and 0.16 (18%) in RPBE. On average rev-vdW-DF2 put the 7 from the gas 0.56 eV (77%) too low, the 5 splittings on the surface 0.29 eV (31%) too low and the 3 recombinations 0.28 eV (22%) too high. In rev-vdW-DF2, 29 differences between them of over 0.2 eV (0.87 on average) were 58% off, and 86% had the right sign. So rev-vdW-DF2 missed our pass mark (0.2 eV and 25%, with differences under 50% off and 85% right in sign). RPBE met it. Trends between faces are barely tested. No measured case had a halogen, a precursor or a large ligand, or was on Mo or a silicide.", "A random 162 steps were searched again on PET-MAD alone, about three times as hard and from another seed. In rev-vdW-DF2 its top was over 0.1 eV lower (about 14% of a typical barrier) in 24, and that much higher in 11. Only 10 of the lower ones were converged saddles that lead to the products, and those were at most 0.5 eV lower.", "As a test of the program alone, VASP made r²SCAN+rVV10 single points on the same structures for 1099 steps of smaller fragments without spin. Its barriers differed from our DFT code's by a mean 0.004 eV (0.6% of their mean size), and by at most 0.03."], "outcome": "The top is a saddle that was converged on DFT's forces, with a negative curvature along its mode. DFT relaxations from its two sides gave the structures before and after it. Those could stop at 0.05 eV/Å, so either may be a shelf and no true minimum.", "top_above_the_reactants_eV": {"rev-vdW-DF2": 1.08, "r²SCAN+rVV10": 1.19, "optB88-vdW": 1.19, "RPBE": 1.4, "range": "0.32 eV, 26% of their mean size (0.11 eV without RPBE)"}, "reaction_energy_eV": {"rev-vdW-DF2": 0.09, "r²SCAN+rVV10": 0.13, "optB88-vdW": 0.15, "RPBE": 0.36, "range": "0.27 eV, 148% of their mean size (0.06 eV without RPBE)", "signs": "agree"}, "rates": {"about": "By transition-state theory, at kT/h over the highest in free energy of the top and the two sides, with no tunnelling, diffusion or count of equivalent paths. Where two fragments meet, a constant is per site, and is to be multiplied by both coverages. The adsorbate's atoms vibrate harmonically on a rigid slab, with imaginary modes and those under 50 cm⁻¹ raised to that, which understates the entropy of what is loosely bound.", "°C": [200, 300, 400], "forward": {"rev-vdW-DF2_zero_point_change_to_the_top_eV": -0.13, "rev-vdW-DF2_prefactor_over_the_top_at_300_°C_per_s": "9.7e+11", "log10_rate_constant_per_s": {"rev-vdW-DF2": [1.9, 3.6, 4.9], "r²SCAN+rVV10": [0.7, 2.6, 4.0], "optB88-vdW": [0.7, 2.7, 4.1], "RPBE": [-1.5, 0.8, 2.5], "range": [3.4, 2.8, 2.4], "range_without_RPBE": [1.2, 1.0, 0.9]}}, "backward": {"rev-vdW-DF2_zero_point_change_to_the_top_eV": -0.01, "rev-vdW-DF2_prefactor_over_the_top_at_300_°C_per_s": "9.0e+12", "log10_rate_constant_per_s": {"rev-vdW-DF2": [2.4, 4.3, 5.6], "r²SCAN+rVV10": [1.6, 3.6, 5.0], "optB88-vdW": [1.9, 3.8, 5.2], "RPBE": [1.9, 3.9, 5.2], "range": [0.8, 0.7, 0.6], "range_without_RPBE": [0.8, 0.7, 0.6]}}}, "in_rev-vdW-DF2": {"apart": {"CH2CH*": "C to 2 Sc; C to 1 Sc", "C2H2*": "C to 2 Sc and 1 Si (×2)", "H*": "H to 2 Sc"}, "along_the_path": {"before": {"eV_against_the_top_on_the_structures_mesh": -0.63, "parting_C3–H4_Å": 1.12, "bonded": "C to 4 Sc and 1 Si; C to 2 Sc"}, "top": {"eV_against_the_top_on_the_structures_mesh": 0.0, "parting_C3–H4_Å": 1.53, "bonded": "C to 2 Sc and 1 Si (×2); H to 1 Sc"}, "after": {"eV_against_the_top_on_the_structures_mesh": -0.72, "parting_C3–H4_Å": 2.6, "bonded": "C to 2 Sc and 1 Si (×2); H to 2 Sc"}}, "at_the_top": {"bonds_to_the_slab_Å": {"C1–Si(s)": [1.97], "C1–Sc(s)": [2.37, 2.41], "C3–Si(s)": [2.02], "C3–Sc(s)": [2.34, 2.58], "H4–Sc(s)": [1.96]}, "own_bonds_Å": {"C1–H2": 1.1, "C1–C3": 1.44, "C3–H5": 1.1}, "bader_charge_e": -2.04, "bader_charges_e": {"C1": -0.99, "H2": -0.01, "C3": -0.74, "H4": -0.31, "H5": 0.02}, "work_function_eV": {"clean": 2.93, "with_it": 2.99}, "d_band_centre_of_the_bonded_atoms_when_clean_eV": 1.38, "largest_move_of_a_slab_atom_Å": 0.17, "wavenumbers_cm-1": "947i 252 310 371 419 566 713 719 903 1020 1096 1161 1340 2934 2971", "structure_Å": "C1 0.00 0.00 1.25; H2 0.36 0.40 2.22; C3 -1.08 -0.95 1.25; H4 -2.52 -0.46 1.35; H5 -1.26 -1.58 2.13; Si(s) 0.83 0.95 -0.25; Sc(s) -1.91 0.90 0.08; Sc(s) 1.06 -1.74 0.04; Si(s) -1.65 -1.82 -0.48"}}, "run_times": ["a search for a fragment's poses with the learned potential PET-MAD (69 atoms): 109 s on 16 vCPUs (AMD EPYC).", "a search for a step's saddles with the learned potential PET-MAD (69 atoms): 520 s on 16 vCPUs (Intel Xeon).", "rev-vdW-DF2 search for a saddle and its ends in our DFT code, with the learned potential PET-MAD choosing the steps, 2 runs (69 atoms): 459 to 573 s each on 16 vCPUs (AMD EPYC).", "rev-vdW-DF2 relaxation of a slab in our DFT code (64 atoms): 66 s on 16 vCPUs (Intel Xeon).", "rev-vdW-DF2 single point on a slab in our DFT code, with a search for lower electronic states, 3 runs (64 to 69 atoms): 26 to 242 s each on 16 vCPUs (AMD EPYC, Intel Xeon).", "r²SCAN+rVV10 single point on a slab in our DFT code, with a search for lower electronic states, 2 runs (64 to 69 atoms): 99 to 230 s each on 16 vCPUs (AMD EPYC, Intel Xeon).", "optB88-vdW single point on a slab in our DFT code, with a search for lower electronic states, 2 runs (64 to 69 atoms): 34 to 73 s each on 16 vCPUs (AMD EPYC, Intel Xeon).", "RPBE single point on a slab in our DFT code, with a search for lower electronic states, 2 runs (64 to 69 atoms): 48 to 65 s each on 16 vCPUs (Intel Xeon).", "searches for saddles and their ends with a learned potential, and not DFT (69 atoms): 13 s on one shared H100.", "rev-vdW-DF2 force constants of an adsorbate by finite differences in our DFT code (69 atoms): 690 s on 16 vCPUs (Intel Xeon)."]}